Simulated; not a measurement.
{"property": "capture of carriers at a defect's level", "host": "monoclinic ZrO₂", "formula": "ZrO2", "space_group": "P2_1/c", "defect": "As on a site of O", "symbol": "As_O", "level": "(+4/+3)", "lies_on": "site 1 of O's 2 kinds (4 Zr at a mean 2.21 Å in the crystal)", "series": ["Capture at the levels of As_O in monoclinic ZrO₂", "Capture at the (+4/+3) level of As_O in monoclinic ZrO₂, alone and with a neighbouring defect", "Capture at the (+4/+3) level of defects on a site of O in monoclinic ZrO₂", "Capture at the (+4/+3) level of As on an anion's site, in several hosts"], "method": "Every value is calculated by DFT, and not measured, in our plane-wave PAW DFT code. Each is under its method's name: the screened hybrid HSE06; DD-r²SCAN, which is r²SCAN with a share of 1/ε∞ = 0.206 of unscreened exact exchange; the middle-range hybrid HISS; or plain r²SCAN, whose gap is too narrow. The cell has 144 sites, on r²SCAN's lattice, with one mean-value k-point and smooth cutoffs centred on 510 eV (HSE06 and HISS) and 540 eV (DD-r²SCAN and r²SCAN). Each charge's start came from a search of many sites, shapes and spins in r²SCAN and HSE06. HSE06 relaxed those starts. To find two states that a downhill path joins, one charge's structure is then given the other charge and relaxed. Each method relaxed both states at those spins, and followed each along the line through the minima, with closed shells kept unpolarised. Lower electronic states were searched for at both minima's structures, and not at the other points. The points take a looser SCF tolerance than the default, which moved a test's energy by under 0.2 meV. Where the carrier leaves its orbital on the defect, the difference of the two curves is extended as a straight line. Levels have Kumagai and Oba's correction (Phys. Rev. B 89, 195205), and count from that method's own band edges. The ions beyond the cell are added, as a second vibration that a point charge displaces, to the relaxation energies, Huang–Rhys factors, light, barriers and cross-sections. Cross-sections follow Alkauskas, Yan and Van de Walle (Phys. Rev. B 90, 075202), on each method's anharmonic curves. All take HSE06's electron–phonon coupling with the bands within 26 meV of the edge, uncorrected for the cell's charge, and a point charge's Sommerfeld factor at HSE06's harmonic mean mass. That analysis is by our own code. There is no spin–orbit coupling, dispersion term, vibrational entropy or narrowing of the gap by vibrations.", "lab_check": {"result": "This kind missed most of the marks that were set before it was compared with measurements. Only its levels passed. The figures are HSE06's, mostly for Si, Ge and GaN, and no gate oxide or silicon nitride was checked.", "levels": "Passed in HSE06 and DD-r²SCAN, and missed in the other two. 55 of 57 were found, and missed by 0.13 eV on average (10% of the gap), and by up to 0.67. DD-r²SCAN's missed by 0.13, HISS's by 0.18 and r²SCAN's by 0.28. Differences within a host missed by 0.14 eV, which is 90% of their mean size, though those over 0.2 eV had the right sign in 93% of pairs. The only three in oxides (Ga₂O₃ and ZnO) were all about 0.4 eV too shallow (34 to 71% of their depth). HSE06's gaps of GaN and AlN are 8% too narrow, and the other hybrids' 5 to 16% too wide. Oxides' gaps may be further off.", "relaxation_energies": "Missed. 20 were too large by 0.17 eV on average (53% of the measured mean), as an offset and not a factor, and the other hybrids' were larger still. In GaN about 0.07 eV of that comes from how the measured ones are defined. Changes within a host were good to 28%, and those over 0.1 eV had the right sign in 96% of pairs. Ten phonon energies were 37% too low, largely as they leave out the ions beyond the cell.", "light": "Missed. All 16 energies were too low, by 0.45 eV on average (17%; DD-r²SCAN's missed by 12% and HISS's by 11%) and by up to 1.3 in ZnO, though changes over 0.2 eV within a host all had the right sign. Ten widths in GaN were within 11% on average, but their order was unreliable.", "cross_sections": "Missed badly. 30 of 44 got a value. The 16 that release under three times their relaxation energy were off by a median factor of 10, and by up to 10⁵. The other 14 were off by a median factor of about 6,000, and by up to 10¹⁰ or more, nearly all too low, as were all 7 at attractive centres.", "barriers": "Missed. The cross-sections' own had a value for only 11, which missed by 0.02 eV on average, or as much as their size. Of the 16 classical barriers on the curves, 8 were under 0.1 eV, and the rest were 0.12 to 2.3 eV. So a high barrier or a small cross-section here doesn't show that the real capture is slow."}, "known_error": "A random sample, of 69 levels of 25 defects, was repeated in HSE06 in a cell about twice as large, at one k-point. In gaps over 2 eV the levels moved by 0.3% of the gap on average, the relaxation energies by 1.5% of their mean and the barriers by 5% of theirs. In narrower gaps those were 1.3%, 7% and 27%, the last mostly in a few cases. Cross-sections typically moved under twofold, but at worst by over 10⁵ (in Ge). By the later, fuller set of those repeats, about one in nine distances between the minima, and one in seven Huang–Rhys factors, moved by 10% or more. Searching 26 crossings in all coordinates changed their barriers by about 20% of their mean, and lowered 5 by over 0.1 eV. In a small cell, VASP's HSE06 repeated 172 sums of the two relaxation energies to 0.3% of their mean in the wider gaps, and to 0.5% in the narrower. In one more it ended in another electronic state, and was 55% higher. A barrier that rests on an extended curve is rough. Searching 47 defects again, with three times the random moves, found a state that was over 0.1 eV lower at 5 of their 154 stable charges (3%), all in oxides.", "definitions": "Q is the mass-weighted distance along the straight line from the higher charge's minimum (x = 0) to the lower's (x = 1). A charge's relaxation energy is its energy at the other's structure above its own minimum. Its phonon energy is from the cell's curvature along Q about that minimum, and its Huang–Rhys factor counts the phonons in its relaxation. A barrier on the curves is the least classical energy at which the two states meet, with the carrier at its band's edge. Tunnelling or a crossing off the line can make a real activation energy far lower, and a repulsive centre's field adds to it. Marcus's is (released − λ)²/4λ, for the mean relaxation energy λ, where the two are within twofold. A capture is inverted if it releases more than the final charge's relaxation energy. Light's energies are vertical ones, between the level and that band's edge. They're given where they lie in the gap and both charges keep the carrier on the defect, and don't show that it glows. A width is at half height, for a Gaussian. It takes one vibration along the line for all those in the cell, and so is narrower than they would give wherever soft and stiff ones both take part. A cross-section is for direct capture by many phonons alone, into one final structure, and is the coefficient over √(3kT/m), with the density-of-states mass. It leaves out capture through excited or hydrogen-like states, other vibrations, Auger capture and light, so a real one can be far larger. The carrier is taken to be in its band, though many oxides trap holes by themselves. A host's atom between the sites, with an empty site beside it, has sometimes just swung aside by about 1 Å, with its bonds whole. A small v is a vacancy.", "notes_with_values_in_HSE06_unless_they_name_another_method": ["In this host HSE06 traps a hole with no defect, about 0.18 eV from its band's edge. So a defect binds one only by as much as its level is deeper than that.", "Some of these results are doubtful; see the notes after them."], "band_gap_eV": {"HSE06": 5.29, "DD-r²SCAN": 6.01, "HISS": 6.14, "r²SCAN": 4.15}, "level_above_valence_band_eV": {"HSE06": 1.66, "DD-r²SCAN": 2.02, "HISS": 2.14, "r²SCAN": 0.96}, "distance_between_the_minima_u½Å": {"HSE06": 1.99, "DD-r²SCAN": 1.99, "HISS": 2.04, "r²SCAN": 1.88}, "longest_move_of_an_atom_Å": {"HSE06": 0.1, "DD-r²SCAN": 0.1, "HISS": 0.1, "r²SCAN": 0.1}, "part_of_each_relaxation_energy_from_ions_beyond_the_cell_eV": 0.27, "states": [{"charge": 4, "net_spin_μB": 1, "structure_in_HSE06": "One As lies between the sites, with 2 O at 1.73 to 1.78 Å and 2 Zr at 2.70 to 2.85 Å. A 7-fold site of Zr is empty, 1.59 Å from the Zr and 1.17 Å from the As. A 4-fold site of O is empty, 3.44 Å from the Zr and 1.53 Å from the As. The two empty sites are 2.27 Å apart. Those two atoms are 2.70 Å apart.", "relaxation_energy_eV": {"HSE06": 0.85, "DD-r²SCAN": 0.88, "HISS": 0.93, "r²SCAN": 0.77}, "phonon_energy_meV": {"HSE06": 35, "DD-r²SCAN": 36, "HISS": 37, "r²SCAN": 35}, "Huang_Rhys_factor": {"HSE06": 20.0, "DD-r²SCAN": 20.0, "HISS": 21.0, "r²SCAN": 17.0}}, {"charge": 3, "net_spin_μB": 0, "structure_in_HSE06": "One Zr lies between the sites, with 6 O at 2.00 to 2.30 Å and 1 As at 2.62 Å. One As lies between the sites, with 2 O at 1.79 to 1.83 Å and 2 Zr at 2.62 to 2.73 Å. A 7-fold site of Zr is empty, 1.50 Å from the Zr and 1.18 Å from the As. A 4-fold site of O is empty, 3.37 Å from the Zr and 1.45 Å from the As. The two empty sites are 2.27 Å apart. Those two atoms are 2.62 Å apart.", "relaxation_energy_eV": {"HSE06": 0.88, "DD-r²SCAN": 0.9, "HISS": 0.95, "r²SCAN": 0.81}, "phonon_energy_meV": {"HSE06": 36, "DD-r²SCAN": 37, "HISS": 37, "r²SCAN": 36}, "Huang_Rhys_factor": {"HSE06": 20.0, "DD-r²SCAN": 20.0, "HISS": 21.0, "r²SCAN": 18.0}}], "electron_capture": {"reaction": "As_O(+4) + e⁻ → As_O(+3)", "centre": "attractive", "energy_released_eV": {"HSE06": 3.63, "DD-r²SCAN": 3.99, "HISS": 4.0, "r²SCAN": 3.19}, "barrier_on_the_curves_eV": {"DD-r²SCAN": "over 2.5", "HISS": "over 2.5"}, "Marcus's_barrier_eV": {"HSE06": 2.22, "DD-r²SCAN": "over 2.5", "HISS": 2.47, "r²SCAN": 1.81}, "emitted_light_eV": {"HSE06": 2.75, "DD-r²SCAN": 3.09, "HISS": 3.04, "r²SCAN": 2.38}, "its_width_at_0_K_eV": {"HSE06": 0.5, "DD-r²SCAN": 0.51, "HISS": 0.52, "r²SCAN": 0.49}, "absorbed_light_that_frees_the_carrier_eV": {"HSE06": 4.48, "DD-r²SCAN": 4.87, "HISS": 4.93, "r²SCAN": 3.96}, "doubts_on_the_cross_section": "In HSE06 the capture releases over three times its relaxation energy, where one vibration gives far too little, and other routes usually take over. An attractive centre often captures much faster through its hydrogen-like states.", "direct_multiphonon_cross_section_at_300_K_cm²": {"HSE06": "under 1e-24", "DD-r²SCAN": "under 1e-24", "HISS": "under 1e-24", "r²SCAN": "under 1e-24"}, "in_HSE06": {"coupling_eV_per_u½Å": 0.0074, "coupling_taken_at": "As_O(+3)", "Sommerfeld_factor_at_300_K": 39.0}}, "hole_capture": {"reaction": "As_O(+3) + h⁺ → As_O(+4)", "centre": "repulsive", "energy_released_eV": {"HSE06": 1.66, "DD-r²SCAN": 2.02, "HISS": 2.14, "r²SCAN": 0.96}, "barrier_on_the_curves_eV": {"r²SCAN": 0.01}, "Marcus's_barrier_eV": {"HSE06": 0.18, "DD-r²SCAN": 0.36, "HISS": 0.38, "r²SCAN": 0.01}, "emitted_light_eV": {"HSE06": 0.81, "DD-r²SCAN": 1.14, "HISS": 1.21, "r²SCAN": 0.19}, "its_width_at_0_K_eV": {"HSE06": 0.49, "DD-r²SCAN": 0.49, "HISS": 0.51}, "absorbed_light_that_frees_the_carrier_eV": {"HSE06": 2.54, "DD-r²SCAN": 2.92, "HISS": 3.1, "r²SCAN": 1.77}, "doubts_on_the_cross_section": "With the coupling at As_O(+3) instead, HSE06 gives 1.4e-24 cm². A point charge overstates the repulsion of so heavy or weakly screened a carrier.", "direct_multiphonon_cross_section_at_300_K_cm²": {"HSE06": 1.6e-23, "DD-r²SCAN": "under 1e-24", "HISS": "under 1e-24", "r²SCAN": 9.9e-22}, "in_HSE06": {"coupling_eV_per_u½Å": 0.013, "coupling_taken_at": "As_O(+4)", "Sommerfeld_factor_at_300_K": 4.4e-07, "coefficient_at_300_K_cm³_per_s": 9.9e-17, "cross_section_cm²": {"150 K": "under 1e-24", "450 K": 2.7e-22}, "its_activation_energy_near_300_K_eV": 0.19}}, "agreement_between_methods": {"the_level_lies": {"in the gap's lower half": "HSE06, DD-r²SCAN, HISS and r²SCAN"}, "the_lower_barrier_on_the_curves_is": {"the hole's": "HSE06, DD-r²SCAN, HISS and r²SCAN"}, "the_electron's_capture_is": {"inverted": "HSE06, DD-r²SCAN, HISS and r²SCAN"}, "the_hole's_capture_is": {"inverted": "HSE06, DD-r²SCAN, HISS and r²SCAN"}, "range_of_λ_among_the_hybrids_as_percent_of_its_mean": 9}, "atoms_in_HSE06": {"orbital_that_takes_the_carrier": "By Löwdin's projections at x = 0.5 and one k-point, which can make like atoms differ, it has 45% on As1 (mostly p), 8% on Zr1 (mostly d), 8% on Zr4 (mostly d) and 7% on O1 (mostly p), and 2% on the half of the atoms that is furthest from the defect.", "bonds_and_near_distances_that_change_most_Å_from_+4_to_+3": ["Zr4–As1 2.847 → 2.732", "Zr1–As1 2.704 → 2.616", "Zr5–O10 2.302 → 2.217", "Zr1–O7 2.142 → 2.214", "O1–As1 1.729 → 1.791", "O2–Zr4 2.378 → 2.322"], "columns": "atom | place at x = 0, in Å from the defect's middle | move to x = 1, in Å | moments at x = 0 and 1, in μB | Bader charges likewise", "nearest_atoms": ["As1 | -0.24 -0.30 0.83 | -0.07 0.06 -0.04 | 0.43 0.00 | 1.21 0.74", "Zr1 | 1.01 -0.24 -1.56 | -0.03 -0.01 0.08 | 0.10 0.00 | 2.57 2.55", "O1 | 0.88 -1.14 1.86 | -0.04 0.04 0.01 | 0.07 0.00 | -1.28 -1.30", "O2 | -1.42 -1.64 0.90 | -0.06 -0.01 -0.01 | 0.07 0.00 | -1.32 -1.32", "O3 | 1.39 -2.10 -0.96 | 0.01 -0.03 -0.01 | 0.02 0.00 | -1.30 -1.31", "O4 | 1.98 0.56 0.04 | 0.05 0.01 0.01 | 0.03 0.00 | -1.33 -1.33", "O5 | -0.54 1.09 -1.72 | -0.02 0.00 -0.05 | 0.01 0.00 | -1.38 -1.38", "O6 | 2.19 1.27 -2.47 | -0.01 -0.01 0.01 | 0.01 0.00 | -1.37 -1.37", "O7 | 1.71 -1.09 -3.40 | -0.02 0.00 0.00 | 0.01 0.00 | -1.37 -1.38", "O8 | -1.29 3.26 0.76 | -0.02 0.02 -0.01 | 0.00 0.00 | -1.41 -1.41", "O9 | -0.82 -1.50 -2.02 | -0.03 -0.03 0.00 | 0.01 0.00 | -1.37 -1.38", "O10 | -3.02 0.60 0.23 | -0.06 0.00 -0.04 | 0.01 0.00 | -1.35 -1.35", "Zr2 | -0.21 2.61 2.52 | -0.03 -0.04 -0.02 | 0.03 0.00 | 2.70 2.69", "Zr3 | -2.17 2.15 -0.79 | -0.01 -0.01 0.00 | 0.01 0.00 | 2.74 2.73", "Zr4 | -2.75 -0.13 2.16 | 0.07 0.01 -0.01 | 0.07 0.00 | 2.67 2.63", "Zr5 | -4.98 -0.51 -0.26 | 0.02 0.00 0.01 | 0.00 0.00 | 2.75 2.75"]}, "curves_in_HSE06": {"columns": "x | Q in u½Å | the cell's energy in eV above its own minimum, of As_O(+4) | of As_O(+3). Brackets mark a point that the curve leaves out, as one charge's electrons are changing their state there or before it, and a dash one that wasn't obtained.", "points": ["-2.08 | -4.13 | 2.600 | 5.491", "-1.53 | -3.04 | 1.402 | 3.788", "-1.00 | -2.00 | 0.602 | 2.410", "-0.49 | -0.97 | 0.142 | 1.341", "0.00 | 0.00 | 0.000 | 0.608", "0.25 | 0.50 | 0.037 | 0.343", "0.50 | 1.00 | 0.147 | 0.153", "0.75 | 1.49 | 0.328 | 0.038", "1.00 | 1.99 | 0.580 | 0.000", "1.48 | 2.95 | 1.255 | 0.140", "1.99 | 3.97 | 2.235 | 0.600", "2.51 | 5.01 | (3.403) | 1.399", "3.06 | 6.10 | – | 2.598"]}, "host_crystal": {"primitive_cell_Å": ["5.1534 0.0000 -0.0098", "0.0000 5.2249 0.0000", "-0.8617 0.0000 5.2606"], "supercell_matrix": [[-1, -2, -1], [1, -2, 1], [-2, 1, 1]], "nearest_image_Å": 12.5, "means_over_directions_in_r²SCAN": {"optical_permittivity": 4.86, "static_permittivity": 20.1, "mean_longitudinal_optical_phonon_meV": 87}, "masses_of_one_band_and_valley_in_HSE06": {"electron": {"density_of_states": 3.1, "harmonic_mean": 1.4}, "hole": {"density_of_states": 3.3, "harmonic_mean": 2.6}}}, "notes_on_the_results": {"notes_with_values_in_HSE06_unless_they_name_another_method": ["In As_O(+4), As has left its site.", "As_O(+4) is never the lowest charge (a negative U), by at least 0.20 eV: +5 and +3 are equal at 1.86 eV from the valence band's edge, though their lowest states and its own aren't all on one kind of site.", "In As_O(+3), As has left its site."]}, "run_times": ["HSE06 relaxation and search for lower electronic states in our DFT code, 3 runs (144 atoms): 24 to 31 s each on one H100.", "HSE06 in our DFT code: both charges' relaxations, the points of both curves, and the searches for lower electronic states (144 atoms): 163 s on one H100.", "HSE06 relaxation of the perfect supercell, and band edges in the primitive cell, in our DFT code (144 atoms): 16 s on one H200.", "HSE06 electron–phonon couplings with the band edges in our DFT code (144 atoms): 138 s on one H100.", "DD-r²SCAN in our DFT code: both charges' relaxations, the points of both curves, and the searches for lower electronic states (144 atoms): 204 s on one H100.", "DD-r²SCAN relaxation of the perfect supercell, and band edges in the primitive cell, in our DFT code (144 atoms): 24 s on one H200.", "HISS in our DFT code: both charges' relaxations, the points of both curves, and the searches for lower electronic states (144 atoms): 231 s on one H100.", "HISS relaxation of the perfect supercell, and band edges in the primitive cell, in our DFT code (144 atoms): 33 s on one H200.", "r²SCAN in our DFT code: both charges' relaxations, the points of both curves, and the searches for lower electronic states (144 atoms): 727 s on 32 vCPUs (AMD EPYC 9755).", "r²SCAN relaxation of the perfect supercell, and band edges in the primitive cell, in our DFT code (144 atoms): 12 s on 32 vCPUs (AMD EPYC)."]}